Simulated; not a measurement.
{"formula": "BaAgPuSe3", "space_group": "Cmcm", "property": "effective masses", "method": {"name": "r²SCAN+rVV10 without spin–orbit coupling or phonons, as the bare bands' conductivity masses, averaged over each edge's carriers at 300 K", "program": "The DFT code and BoltzTraP2 26.3.1", "known_error": "We have no test on magnets or on bands as narrow as its electrons', whose masses depend strongly on the functional, and whose real carriers often hop as small polarons."}, "notes": ["A carrier's mass is the harmonic mean over directions.", "The distance to the next band is the least at one k-point, among the states within 0.1 eV of the edge.", "A density-of-states mass is that of one band with both spins which would hold as many carriers.", "The moments are held in their order, which a real crystal may have lost at 300 K. Another order, even of nearly the same energy, can halve or double a heavy mass.", "Values are capped at 50 mₑ. A heavier mass is only rough, and the interpolation's noise can make it far too light.", "In reality an actinide's 5f bands are much changed by spin–orbit coupling and by correlation, which are left out, so the figures for any edge that is made of them are only a rough guide.", "Coordinates of k are in the reciprocal axes of the conventional cell.", "The remaining notes are on the crystal's structure and ground state.", "A partly filled 5f shell has several states in r²SCAN, and a calculation can end in one that is up to 0.1 eV per atom above the lowest, with another gap and another ranking of the magnetic orders.", "r²SCAN puts the filled 5f levels of plutonium too high and the empty ones too low, so the real gap may be much wider than r²SCAN's.", "r²SCAN+rVV10 can choose the wrong magnetic order, or give one to a crystal that really has none."], "caution": "Some of these results are doubtful; see the notes after them.", "structure": {"cell": {"a": 4.307, "b": 14.157, "c": 10.794}, "sites": [["Ag", "4c", 0, 0.4698, 0.25], ["Ba", "4c", 0, 0.7502, 0.25], ["Pu", "4a", 0, 0, 0], ["Se", "4c", 0, 0.0805, 0.25], ["Se", "8f", 0, 0.3618, 0.053]], "relaxed_in": "r²SCAN+rVV10", "starting_structure": "a calculated one from the Alexandria database"}, "values": {"electron_mass_mₑ": 6.1, "electron_masses_by_direction_mₑ": {"along c": 3.1, "along a": 6.5, "along b": "over 50"}, "electron_density_of_states_mass_mₑ": 5.4, "effective_density_of_conduction_states_at_300_K_per_cm3": 3.2e+20, "conduction_bottom_at": "near k = (0.46, 0, 0)", "distance_to_the_next_conduction_band_of_its_spin_eV": 0.0, "distance_to_the_conduction_bottom_of_the_other_spin_eV": 0.78, "hole_mass_mₑ": 0.89, "hole_masses_by_direction_mₑ": {"along c": 0.53, "along a": 0.96, "along b": 2.3}, "hole_density_of_states_mass_mₑ": 0.6, "effective_density_of_valence_states_at_300_K_per_cm3": 1.2e+19, "valence_top_at": "Γ", "distance_to_the_next_valence_band_of_its_spin_eV": 0.28, "distance_to_the_valence_top_of_the_other_spin_eV": 1.04}, "ground_state": {"method": "r²SCAN+rVV10", "program": "dft", "energy_above_hull_meV_per_atom": 0, "magnetic_order": "ferromagnetic", "kind_of_order_is_decided_in_this_method": false}, "notes_on_the_results": {"notes": ["Electrons, whose edge lies at a point near k = (0.46, 0, 0): 3.06 mₑ along c, 6.54 along a and 73 along b, with a harmonic mean of 6.08. Their density-of-states mass, that of one band with both spins which would hold as many carriers as all their valleys do, is 5.44 mₑ. At the edge's own wavevector, the next band of its spin lies 0.07 eV higher. Among the states within 0.1 eV of the edge, that vertical distance falls to zero. The other spin's edge lies about 0.78 eV higher.", "HSE06 puts the conduction bottom at zone-boundary point k = (0, 1, 0), so the electrons' masses may differ from these.", "The gap of these bands, 0.42 eV, is well under HSE06's, 1.48, so their edges may be other states than the real ones, or have other shapes.", "The remaining notes are on the crystal's structure and ground state.", "The ground state's moments on plutonium are the spins alone, without the orbital moments that spin–orbit coupling brings. The real moments on plutonium, and their order, may be quite different, or they may vanish.", "The magnetic order is undecided, since the lowest states are too close to rank with confidence.", "The gap depends on the order: in r²SCAN+rVV10 and on the same k-points, another state, with opposed spins and no net moment, has a gap that is 0.08 eV wider."]}, "run_times": {"this_property": ["r²SCAN+rVV10 single point with band energies, 7 runs (12 atoms, 144 k-points, spin-polarised): from 71 s (bands at 236 k-points) to 5.2 min (bands at 320 k-points) on 16 vCPUs, summing to 16 min.", "BoltzTraP2, band interpolation and Boltzmann transport (12 atoms, 10 bands, 584 irreducible k-points): 14 s on 4 vCPUs (Intel Xeon).", "Together these used 4.3 vCPU-hours."]}}